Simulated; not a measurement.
{"formula": "C24H28O11S2", "space_group": "C2", "property": "band gap under pressure", "method": {"name": "r²SCAN+rVV10, from cells of slightly less and more volume with the shape and atoms relaxed, at 0 K", "program": "dft", "known_error": "In our tests of r²SCAN on nine mostly stiff crystals without moments, the gap's dE/d ln V was on average 1.0 eV from the measured one and its dE/dP 7 meV per GPa, though a soft crystal's error per GPa can be many times that."}, "notes": ["Its molecules, chains or layers are only weakly bound to one another, so the modulus, and any slope per GPa, is rough.", "The remaining notes are on the crystal's structure and ground state.", "In a crystal of molecules, the gap in r²SCAN+rVV10 was typically 35 to 45% narrower than by G₀W₀ in our tests."], "caution": "Some of these results are doubtful; see the notes after them.", "values": {"gap_slope_with_pressure_meV_per_GPa": -50.2, "gap_slope_with_log_volume_eV": 0.62, "least_direct_gap_slope_with_log_volume_eV": 0.55, "hydrostatic_bulk_modulus_GPa": 12.3}, "structure": {"cell": {"a": 15.325, "b": 5.551, "c": 14.696, "beta": 91.5}, "sites": [["C", "4c", 0.0477, 0, 0.0163], ["C", "4c", 0.0496, 0.7215, 0.1492], ["C", "4c", 0.0629, 0.7409, 0.048], ["C", "4c", 0.1005, 0.1275, 0.5506], ["C", "4c", 0.1512, 0.4748, 0.3232], ["C", "4c", 0.1711, 0.1879, 0.9528], ["C", "4c", 0.1634, 0.6907, 0.3701], ["C", "4c", 0.1858, 0.0783, 0.5987], ["C", "4c", 0.2129, 0.2484, 0.8649], ["C", "4c", 0.1992, 0.866, 0.6484], ["C", "4c", 0.2197, 0.3133, 0.3126], ["C", "4c", 0.245, 0.7408, 0.4084], ["H", "4c", -0.0139, 0.7899, 0.1684], ["H", "4c", 0.0516, -0.0053, 0.5685], ["H", "4c", 0.0601, 0.1343, 0.0691], ["H", "4c", 0.1087, 0.1235, 0.4768], ["H", "4c", 0.0761, 0.3064, 0.5672], ["H", "4c", 0.1005, 0.8199, 0.1869], ["H", "4c", 0.1281, 0.6779, 0.0309], ["H", "4c", 0.1092, 0.8145, 0.3763], ["H", "4c", 0.1456, 0.7407, 0.6557], ["H", "4c", 0.1644, 0.2656, 0.8096], ["H", "4c", 0.2505, 0.4135, 0.8739], ["H", "4c", 0.2091, 0.1471, 0.2752], ["H", "4c", 0.2448, 0.4069, 0.554], ["H", "4c", 0.2434, 0.6, 0.1518], ["O", "2a", 0, 0.5943, 0], ["O", "4c", 0.0159, 0.5572, 0.683], ["O", "4c", 0.0367, 0.1469, 0.2782], ["O", "4c", 0.0547, 0.4671, 0.1723], ["O", "4c", 0.0984, 0.0545, 0.9382], ["O", "4c", 0.1978, 0.2472, 0.0277], ["S", "4c", 0.0479, 0.403, 0.2771]], "relaxed_in": "r²SCAN+rVV10", "starting_structure": "a measured one from the Crystallography Open Database"}, "ground_state": {"method": "r²SCAN+rVV10", "program": "dft", "energy_above_hull_meV_per_atom": 218, "band_gap_eV": 4.27, "magnetic_order": "none"}, "notes_on_the_results": {"notes": ["With 2% less and more volume (steps of 0.02 in ln V), and the shape and atoms relaxed, the pressure changes by +0.27 and −0.22 GPa, which is a bulk modulus of 12.3 GPa. Each 1% of volume changes a by 0.30%, b by 0.36% and c by 0.34%, and the angles too.", "The r²SCAN+rVV10 gap changes by −13 meV when squeezed and by +12 meV when stretched, so dE/d ln V is 0.62 eV and dE/dP is −50.2 meV per GPa.", "The least direct gap changes by −11 meV when squeezed and by +11 meV when stretched, so its dE/d ln V is 0.55 eV and its dE/dP is −44.6 meV per GPa.", "A slope of under 1 eV in the volume is within the method's error, so even its sign is unsure.", "The remaining notes are on the crystal's structure and ground state.", "Its volume ends 7% smaller than in the measured structure from which it began. The calculation leaves out thermal and zero-point expansion."]}, "run_times": {"this_property": ["r²SCAN+rVV10 relaxation in a fixed cell, 9 runs (65 atoms, 80 k-points): from 24 s (1 step) to 1.9 min (11 steps) on 16 vCPUs (AMD EPYC), summing to 12 min.", "r²SCAN+rVV10 single point with band energies, 3 runs (65 atoms, 16 k-points, bands at 39 k-points): 15 to 19 s each on 16 vCPUs (AMD EPYC), summing to 52 s.", "Together these used 3.4 vCPU-hours."]}}